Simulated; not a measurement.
{"formula": "NaCdSbTe3", "space_group": "P2_1/m", "property": "Bader charges", "method": {"name": "r²SCAN+rVV10, with Bader's analysis of the density", "program": "our DFT code", "known_error": "In our tests on over 100 crystals, our DFT code's and VASP's mean charges of an element differed by 0.01 e in the median, and by about 0.3 e at most, in perchlorates, where our DFT code's match a calculation with all the electrons."}, "notes": ["Sites are numbered by element in the order of the structure's list, and are given only where an element's atoms differ by 0.05 e or more.", "A Bader charge is not an oxidation state: in a salt it's usually smaller, and in an alloy it also counts how the atoms share the space.", "Our own script averages the atoms' charges, and gives any maximum of the density on a bond between two like atoms of a non-metal or metalloid to those atoms.", "The values leave out spin–orbit coupling.", "The remaining notes are on the crystal's structure and ground state.", "The gap in r²SCAN+rVV10 is typically 20 to 30% too narrow, by our tests.", "With spin–orbit coupling a gap in r²SCAN+rVV10 is usually too narrow, so it needn't be nearer the real one than the gap without."], "values": {"mean_charges_e": {"Na": 0.86, "Cd": 0.5, "Sb": 0.68, "Te": -0.68}, "charges_of_unlike_sites_e": {"Te1": -0.67, "Te2": -0.63, "Te3": -0.74}, "mean_basin_volumes_Å3": {"Na": 11.2, "Cd": 22.0, "Sb": 25.5, "Te": 45.2}}, "structure": {"cell": {"a": 8.821, "b": 4.41, "c": 10.212, "beta": 102.1}, "sites": [["Na", "2e", 0.1975, 0.25, 0.2472], ["Cd", "2e", 0.0887, 0.25, 0.6034], ["Sb", "2e", 0.67, 0.25, 0.1306], ["Te", "2e", 0.0934, 0.25, 0.8797], ["Te", "2e", 0.5752, 0.25, 0.8458], ["Te", "2e", 0.752, 0.25, 0.4829]], "relaxed_in": "r²SCAN+rVV10", "starting_structure": "a calculated one from the Alexandria database"}, "ground_state": {"method": "r²SCAN+rVV10", "program": "our DFT code", "energy_above_hull_meV_per_atom": 51, "magnetic_order": "none"}, "run_times": {"this_property": ["Our DFT code, r²SCAN+rVV10 single point with Bader charges (12 atoms, 100 k-points): 21 s on 16 vCPUs (Intel Xeon)."]}}